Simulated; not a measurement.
{"material": "amorphous SiO₂/largely crystalline HfO₂ with an oxide layer of 75% Al and 25% Gd", "family": "dipole layers between amorphous silica and largely crystalline hafnia", "design": {"dopant": "Al", "codopant": "Gd", "share": 25}, "added_cations_1e14_per_cm2": {"Al": 5.44, "Gd": 1.81}, "method": "Learned potentials made this structure. NEP89 quenched the two films, and PET-MAD relaxed them, and then, with every mass set to 25 u, melted the middle of the stack at 5000 K, held it at 3200 K for 4.5 ps, cooled it to 1400 K in 9 ps and then to 100 K, and relaxed it. r²SCAN in VASP at 420 eV (PAW, Γ point, dipole correction) then relaxed it for up to 12 steps, towards 0.12 eV/Å. Atoms tagged 0 stayed where the potentials put them, and those tagged 2 moved as one body. A threshold shift is the vacuum step of a blank, which is the same stack with a layer of HfO₂, less this stack's. The learned potential is poor for open 4f shells, so it melted Y in place of Gd, and only the DFT relaxation tells the two apart. There Gd is trivalent, with its 4f electrons held in the core, so their levels are left out of the gap. Our DFT code has no PAW file of Eu, Gd or Yb with 4f in the core, so VASP calculated these cells. The undoped ones are our DFT code's.", "check_against_measurements": "This method missed its check: for six elements, differences between mean shifts were 0.32 V off, where 0.25 was allowed and predicting no change gives 0.44. That supports a large change's direction, and not its size. The other quantities are unchecked. Measured with Al alone, in other stacks: +40 mV for each 10¹⁴/cm² (Suarez-Segovia et al., IEEE Electron Device Letters), and +0.12 V for 0.56 nm of its oxide (Zheng et al., IEEE Transactions on Electron Devices, 2022). Measured with Gd alone, in other stacks: about −0.35 V from a cap of unknown dose, though +0.11 V without the gate's silicon overlayer (Caraveo-Frescas et al., Applied Physics Letters, 2012).", "limits": "There is no silicon channel, gate metal or fixed charge, and the layer was put at the interface by hand. The potentials have no explicit long-range electrostatics. PET-MAD's energies favour large dipoles more than r²SCAN's do, so it probably exaggerates differences between layers. The slab's free faces can set its gap. The melt's height is fixed by an assumed volume for each oxide, which the added thickness mostly repeats.", "note": "This is one small glass. Its step scatters from glass to glass by 0.6 to 1.2 V, depending on the layer, so only the mean of many is a prediction. A state's shares are of its weight inside VASP's PAW spheres, and another division would give other shares.", "zero_of_the_shifts": "The blank only adds HfO₂ to HfO₂, which should shift nothing, yet its vacuum step lies 0.26 ± 0.05 V from that of the stack with no layer, for an unknown cause. So the zero of these shifts is unsure by about that much, and those from the blank were mostly more negative than the measured ones. This layer's mean shift is negative from the blank and positive from the stack with no layer, so the calculation doesn't show which way it moves a threshold.", "threshold_shift_of_all_cells_V": {"mean": -0.094, "standard_error": 0.076, "cells": 127, "mean_from_the_stack_with_no_layer": 0.171}, "r2SCAN": {"vacuum_step_hafnia_less_silica_eV": -1.587, "slab_gap_eV": 3.464, "highest_filled_state_shares": {"O": 0.98, "Si": 0.02, "Hf": 0.0, "Al": 0.0, "Gd": 0.0}, "lowest_empty_state_shares": {"O": 0.14, "Si": 0.0, "Hf": 0.86, "Al": 0.0, "Gd": 0.0}, "threshold_shift_V": 0.636, "largest_force_left_eV_per_angstrom": 0.084, "dopants": {"Al": {"effective_coordination_number": 4.27, "oxygen_bond_angstrom": 1.804, "share_of_its_oxygens_on_Si": 0.48, "share_of_its_oxygens_on_Hf": 0.62}, "Gd": {"effective_coordination_number": 4.24, "oxygen_bond_angstrom": 2.23, "share_of_its_oxygens_on_Si": 0.78, "share_of_its_oxygens_on_Hf": 0.44}}, "Si_O_Si_bridges": 38, "oxygens_on_one_Si": 19, "O_O_bonds": 0}, "structure_from_the_learned_potentials": {"cell_angstrom": [10.5, 10.5, 29.0], "elements": "O O O O Si O O Si O O O Si O O Si O O Si O O O O O O O O O O Si O Si O Si O O Si O Si O O O O Si O Si O O Si O O Si Si Si O O Si O O O O O Si Si O Si Si O Si Si Si O O O O O O O O O O Hf Hf Hf Hf Hf O Hf O O Hf Hf O O O O O O O O Hf O O O Hf Hf O Hf O O Hf Hf O Hf O O Hf O O O O O O Hf O O Hf Hf Hf O O Hf Hf Hf O Hf O O O O O O O O O Al O Al O O O Al Gd O O Gd O O O O O Al Al Al O", "tags": "01000010101100001000110010110110011101110110101010101000111111100011011021212121222121112212122222112212122111122221211112211211211122221111122111111111111111111111", "positions_angstrom": [[1.927, 1.31, 7.846], [8.246, 7.792, 15.836], [3.949, 4.829, 6.075], [0.362, 1.265, 5.725], [1.901, 1.433, 6.213], [4.692, 8.739, 5.591], [0.684, 4.895, 17.818], [2.369, 4.428, 6.205], [0.191, 9.569, 15.078], [0.579, 6.617, 7.649], [3.982, 6.932, 12.352], [5.048, 1.802, 13.663], [9.398, 4.539, 7.426], [5.057, 4.369, 8.276], [8.849, 8.543, 6.27], [2.846, 0.21, 5.699], [0.714, 9.297, 12.356], [0.757, 1.27, 8.962], [10.086, 7.746, 5.549], [2.122, 8.178, 6.07], [8.87, 8.619, 13.445], [10.032, 4.538, 11.713], [7.41, 8.107, 5.638], [7.438, 3.297, 8.651], [7.845, 3.229, 11.462], [5.612, 6.641, 6.884], [4.765, 7.899, 9.712], [3.727, 5.659, 10.242], [5.364, 5.053, 6.845], [9.494, 0.613, 13.243], [8.732, 4.19, 12.546], [6.166, 9.104, 7.709], [8.04, 3.655, 7.174], [2.003, 4.011, 11.933], [0.916, 5.069, 9.688], [9.654, 7.381, 8.977], [9.86, 1.13, 8.158], [1.045, 9.104, 10.773], [4.731, 1.155, 12.228], [0.635, 2.53, 10.018], [2.357, 2.89, 5.651], [1.132, 10.486, 9.93], [0.757, 5.512, 16.265], [6.804, 4.389, 6.364], [10.106, 9.672, 13.505], [1.598, 4.3, 7.66], [5.301, 9.193, 12.128], [5.981, 8.136, 6.401], [9.236, 5.941, 9.273], [1.528, 5.65, 5.45], [5.663, 0.077, 11.415], [9.491, 1.085, 6.571], [6.957, 3.686, 10.157], [8.904, 10.156, 6.119], [3.611, 9.394, 7.897], [0.962, 7.053, 6.131], [7.91, 5.25, 13.382], [2.342, 8.121, 10.637], [10.315, 8.317, 10.055], [4.794, 0.783, 14.956], [6.524, 5.299, 10.186], [7.701, 8.681, 14.575], [4.985, 4.756, 9.829], [8.875, 8.168, 7.845], [4.966, 9.235, 8.788], [0.256, 5.11, 8.164], [5.362, 3.269, 10.466], [0.83, 3.976, 10.853], [3.306, 9.262, 6.297], [3.707, 7.236, 10.752], [5.255, 10.449, 9.819], [8.444, 2.309, 6.351], [2.548, 6.538, 23.488], [4.116, 8.877, 18.994], [2.544, 1.289, 23.491], [5.233, 8.499, 16.694], [6.046, 8.978, 23.546], [9.859, 2.53, 19.049], [4.293, 1.329, 21.536], [3.776, 8.555, 14.737], [9.547, 5.167, 22.016], [4.296, 2.582, 23.121], [0.797, 7.831, 23.118], [3.81, 6.96, 16.14], [7.795, 7.831, 23.118], [5.024, 0.484, 17.416], [0.949, 6.356, 19.282], [8.692, 2.453, 16.267], [7.795, 1.331, 21.536], [0.796, 2.581, 23.119], [0.728, 1.073, 19.269], [2.547, 8.979, 23.55], [0.921, 1.822, 15.365], [0.798, 4.052, 21.73], [0.792, 1.33, 21.534], [2.546, 3.73, 23.548], [9.545, 6.535, 23.488], [7.793, 6.581, 21.534], [6.118, 0.255, 19.858], [9.747, 8.629, 17.104], [6.044, 6.538, 23.488], [9.546, 3.727, 23.542], [4.878, 5.902, 17.617], [2.548, 10.417, 22.022], [6.756, 1.397, 16.034], [6.046, 1.289, 23.491], [6.046, 5.168, 22.017], [2.576, 9.901, 16.775], [9.553, 5.603, 19.779], [7.734, 6.544, 19.384], [4.035, 1.149, 19.155], [7.796, 9.304, 21.73], [6.046, 10.418, 22.021], [9.547, 8.975, 23.542], [6.047, 3.729, 23.545], [7.966, 1.3, 19.45], [4.294, 6.579, 21.531], [9.483, 0.096, 19.956], [6.168, 7.818, 19.649], [0.163, 0.014, 17.545], [6.053, 5.362, 19.864], [4.296, 4.052, 21.731], [4.296, 7.83, 23.118], [6.085, 3.302, 16.331], [10.175, 4.436, 15.653], [7.796, 2.582, 23.119], [6.199, 9.324, 18.299], [5.848, 4.121, 18.109], [4.296, 9.302, 21.732], [2.329, 1.94, 18.507], [9.204, 3.848, 17.706], [4.338, 6.839, 19.4], [9.548, 10.417, 22.019], [0.8, 9.304, 21.732], [2.546, 5.167, 22.018], [7.796, 4.054, 21.729], [7.521, 3.12, 18.738], [8.253, 8.25, 18.4], [2.34, 10.316, 19.823], [0.658, 8.295, 18.782], [7.773, 5.387, 17.589], [9.546, 1.285, 23.491], [0.795, 6.578, 21.534], [2.659, 5.616, 19.946], [1.117, 0.275, 16.061], [7.366, 10.155, 15.115], [2.386, 8.994, 18.43], [2.676, 7.194, 17.954], [4.811, 5.893, 14.855], [0.16, 6.986, 16.517], [4.235, 9.914, 15.974], [6.982, 5.825, 15.189], [2.17, 5.645, 15.47], [4.764, 2.916, 19.126], [3.229, 4.867, 13.427], [6.454, 7.764, 14.085], [9.108, 2.938, 13.526], [7.199, 0.537, 11.578], [6.707, 1.948, 13.917], [4.317, 3.188, 13.841], [8.05, 1.495, 12.764], [9.993, 2.704, 15.027], [4.858, 8.117, 13.374], [7.588, 0.334, 17.706]]}, "structure_after_r2SCAN": {"cell_angstrom": [10.5, 10.5, 29.0], "elements": "O O O O Si O O Si O O O Si O O Si O O Si O O O O O O O O O O Si O Si O Si O O Si O Si O O O O Si O Si O O Si O O Si Si Si O O Si O O O O O Si Si O Si Si O Si Si Si O O O O O O O O O O Hf Hf Hf Hf Hf O Hf O O Hf Hf O O O O O O O O Hf O O O Hf Hf O Hf O O Hf Hf O Hf O O Hf O O O O O O Hf O O Hf Hf Hf O O Hf Hf Hf O Hf O O O O O O O O O Al O Al O O O Al Gd O O Gd O O O O O Al Al Al O", "tags": "01000010101100001000110010110110011101110110101010101000111111100011011021212121222121112212122222112212122111122221211112211211211122221111122111111111111111111111", "positions_angstrom": [[1.927, 1.31, 7.846], [8.358, 7.758, 15.678], [3.949, 4.829, 6.075], [0.362, 1.265, 5.725], [1.901, 1.433, 6.213], [4.692, 8.739, 5.591], [0.806, 4.728, 17.597], [2.369, 4.428, 6.205], [0.265, 9.448, 14.952], [0.579, 6.617, 7.649], [4.061, 6.915, 12.241], [5.1, 1.719, 13.582], [9.398, 4.539, 7.426], [5.057, 4.369, 8.276], [8.849, 8.543, 6.27], [2.846, 0.21, 5.699], [0.856, 9.267, 12.289], [0.757, 1.27, 8.962], [10.086, 7.746, 5.549], [2.122, 8.178, 6.07], [8.992, 8.508, 13.256], [10.216, 4.505, 11.776], [7.41, 8.107, 5.638], [7.438, 3.297, 8.651], [7.958, 3.262, 11.361], [5.612, 6.641, 6.884], [4.823, 7.878, 9.676], [3.71, 5.641, 10.173], [5.364, 5.053, 6.845], [9.541, 0.522, 13.147], [8.849, 4.144, 12.477], [6.166, 9.104, 7.709], [8.04, 3.655, 7.174], [2.169, 3.846, 11.756], [0.926, 5.083, 9.68], [9.653, 7.365, 8.965], [9.86, 1.13, 8.158], [1.1, 9.083, 10.696], [4.761, 1.137, 12.128], [0.596, 2.528, 9.982], [2.357, 2.89, 5.651], [1.151, 10.482, 9.901], [0.843, 5.368, 16.054], [6.804, 4.389, 6.364], [10.196, 9.59, 13.382], [1.598, 4.3, 7.66], [5.436, 9.199, 12.068], [5.981, 8.136, 6.401], [9.219, 5.935, 9.296], [1.528, 5.65, 5.45], [5.725, 0.085, 11.329], [9.491, 1.085, 6.571], [6.988, 3.727, 10.142], [8.904, 10.156, 6.119], [3.611, 9.394, 7.897], [0.962, 7.053, 6.131], [8.04, 5.214, 13.302], [2.388, 8.106, 10.526], [10.351, 8.294, 10.025], [4.896, 0.632, 14.815], [6.518, 5.332, 10.175], [7.815, 8.587, 14.374], [4.994, 4.752, 9.818], [8.875, 8.168, 7.845], [4.966, 9.235, 8.788], [0.256, 5.11, 8.164], [5.402, 3.29, 10.493], [0.912, 3.937, 10.794], [3.306, 9.262, 6.297], [3.732, 7.216, 10.665], [5.236, 10.473, 9.771], [8.444, 2.309, 6.351], [2.666, 6.317, 23.223], [4.233, 8.694, 18.776], [2.662, 1.068, 23.226], [5.372, 8.303, 16.507], [6.163, 8.758, 23.282], [9.98, 2.341, 18.819], [4.41, 1.108, 21.272], [3.89, 8.43, 14.591], [9.664, 4.946, 21.752], [4.414, 2.361, 22.856], [0.915, 7.61, 22.854], [3.906, 6.812, 15.947], [7.912, 7.61, 22.853], [5.189, 0.275, 17.219], [1.068, 6.176, 19.046], [8.811, 2.286, 16.104], [7.913, 1.11, 21.271], [0.914, 2.36, 22.854], [0.866, 0.925, 19.067], [2.664, 8.758, 23.285], [1.037, 1.674, 15.185], [0.915, 3.832, 21.466], [0.91, 1.109, 21.27], [2.664, 3.509, 23.283], [9.662, 6.314, 23.224], [7.911, 6.36, 21.269], [6.265, 0.033, 19.627], [9.87, 8.509, 16.935], [6.162, 6.317, 23.224], [9.664, 3.506, 23.277], [4.976, 5.701, 17.396], [2.666, 10.196, 21.757], [6.867, 1.235, 15.868], [6.163, 1.068, 23.226], [6.163, 4.946, 21.753], [2.703, 9.745, 16.6], [9.666, 5.383, 19.524], [7.852, 6.351, 19.158], [4.176, 0.918, 18.944], [7.913, 9.083, 21.466], [6.164, 10.197, 21.756], [9.664, 8.754, 23.277], [6.164, 3.508, 23.28], [8.106, 1.112, 19.203], [4.411, 6.358, 21.267], [9.616, -0.088, 19.715], [6.273, 7.597, 19.403], [0.313, -0.131, 17.372], [6.169, 5.159, 19.633], [4.413, 3.831, 21.466], [4.413, 7.608, 22.854], [6.197, 3.12, 16.158], [10.275, 4.273, 15.457], [7.914, 2.361, 22.854], [6.35, 9.113, 18.084], [5.955, 3.922, 17.915], [4.414, 9.081, 21.467], [2.484, 1.746, 18.318], [9.32, 3.689, 17.519], [4.45, 6.649, 19.16], [9.665, 10.196, 21.754], [0.917, 9.082, 21.467], [2.664, 4.946, 21.753], [7.913, 3.833, 21.465], [7.649, 2.941, 18.526], [8.391, 8.052, 18.231], [2.453, 10.118, 19.605], [0.779, 8.117, 18.571], [7.873, 5.211, 17.387], [9.664, 1.064, 23.226], [0.913, 6.357, 21.269], [2.77, 5.418, 19.697], [1.254, 0.135, 15.889], [7.453, 10.071, 14.858], [2.498, 8.819, 18.221], [2.782, 7.019, 17.755], [4.92, 5.803, 14.667], [0.225, 6.829, 16.334], [4.365, 9.751, 15.812], [7.087, 5.743, 15.106], [2.262, 5.538, 15.274], [4.935, 2.66, 18.914], [3.339, 4.773, 13.256], [6.573, 7.662, 13.916], [9.157, 2.838, 13.407], [7.256, 0.576, 11.42], [6.762, 1.876, 13.786], [4.332, 3.066, 13.855], [8.12, 1.442, 12.652], [10.094, 2.534, 14.858], [4.988, 8.05, 13.235], [7.747, 0.116, 17.486]]}, "run_times": ["melt and quench of 2 cells with the learned potential PET-MAD, 64 runs (164 atoms): 2,095 to 5,584 s each on 4 vCPUs (AMD EPYC, Intel Xeon).", "r²SCAN relaxation in VASP, 128 runs (164 atoms): 663 to 18,390 s each on 16 vCPUs (AMD EPYC, Intel Xeon).", "HSE06 single point in VASP, 4 runs (164 atoms): 1,049 to 1,639 s each on 16 vCPUs (AMD EPYC, Intel Xeon)."]}